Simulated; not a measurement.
{"formula": "Cu3HfS4", "space_group": "Amm2", "property": "optical response and colour of a metal", "method": {"name": "r²SCAN", "program": "dft", "known_error": "In our tests on 21 metals, its reflectance near 633 nm missed the measured one by 4 percentage points in the median, but by 19 to 28 in copper, TiN and AuAl₂, and in an earlier test by 38 in VN."}, "notes": ["The spectrum is that of independent particles, without local fields or spin–orbit coupling. The free electrons' damping isn't calculated, but taken as 0.1 eV. The transitions between bands are smeared by 0.1 eV, and their lifetimes, which would smooth peaks and dips, are left out.", "A reflectance is a flat surface's at normal incidence, and the colour is that of its mirror reflection in daylight. They and ε are means over polarisations. The film is free-standing and has that mean ε, and the sunlight is AM1.5G. The sphere is far smaller than the wavelength, and a value for a range is a mean over photon energy.", "r²SCAN puts the filled d bands of Cu too high, so any transitions from them begin too low, in a true metal by some tenths of an eV.", "The lowest plasmon is taken as the first energy at which ε₁ rises through zero with an ε₂ under 2, or under 5 if that zero is sharp. The strongest peak of energy loss can lie far higher. Over 8 eV ε₁ often grazes zero, so the plasmon can be many eV wide, and another zero could have counted. Its energy hasn't been tested against measurement."], "structure": {"cell": {"a": 3.723, "b": 8.407, "c": 9.138}, "sites": [["Cu", "2a", 0, 0, 0], ["Cu", "4e", 0.5, 0.2095, 0.2969], ["Hf", "2a", 0, 0, 0.6523], ["S", "2b", 0.5, 0, 0.4617], ["S", "2b", 0.5, 0, 0.858], ["S", "4d", 0, 0.2042, 0.1605]], "relaxed_in": "r²SCAN", "starting_structure": "a calculated one from the Alexandria database"}, "values": {"unscreened_plasma_energy_of_free_electrons_eV": 2.56, "least_unscreened_plasma_energy_over_polarisations_eV": 2.35, "polarisation_of_plasmon_and_onset": "along a", "lowest_plasmon_eV": 19.54, "interband_onset_eV": null, "reflectance_percent": {"450 nm": 35, "550 nm": 33, "633 nm": 27, "650 nm": 26}, "permittivity_at_633_nm": {"ε1": 9.5, "ε2": 2.6}, "interband_ε2": {"0.5 eV": 18, "0.75 eV": 4.5, "1 eV": 3.4, "1.25 eV": 2.3, "1.5 eV": 2.1, "2 eV": 3.0, "3 eV": 8.6, "5 eV": 6.5}, "colour_CIELAB": {"L*": 64, "a*": -4, "b*": -4, "C*": 6}, "sunlight_absorbed_by_an_opaque_piece_percent": 68, "daylight_through_a_10_nm_film_percent": 50, "width_of_hyperbolic_range_eV": 0.0, "absorption_of_a_small_sphere_in_water_um2_per_um3": {"400 to 700 nm": 10, "700 to 1350 nm": 10}, "mean_interband_ε2_from_800_to_2500_nm": 4.6}, "ground_state": {"method": "r²SCAN", "program": "dft", "energy_above_hull_meV_per_atom": 43, "magnetic_order": "none"}, "notes_on_the_results": {"notes": ["The free electrons' plasma energy is 2.56 eV (2.9 along a, 2.4 along b and 2.4 along c). The plasmon is given for light polarised along a, where the crystal conducts best. That polarisation's ε₁ first rises through zero at 1.18 eV, but with an ε₂ of 2.9 that is too damped to count as a plasmon. With such a loss a zero counts only if its width is under a fifth of its energy, and this one's width is 0.31 eV. The lowest zero that is sharp, or has little loss, is the plasmon at 19.54 eV. By axis, the lowest plasmons are: none under 8 eV (a zero at 1.18 eV is too damped) along a, 1.14 eV along b and none under 8 eV (a zero at 0.82 eV is too damped) along c.", "Up to 8 eV, the mean ε₂ of the transitions between bands has local peaks of 10 at 2.7 eV and 7.2 at 5.2 eV. For light polarised along a, the ε₂ of the transitions between bands is already over 1 at 0.3 eV, the lowest energy that is looked at, so no onset is given. A clear window, in which it stays under 1 just above the plasmon, is looked for only where the plasmon lies under 5 eV.", "At 633 nm, depending on the polarisation, it reflects 29% along a, 28% along b and 25% along c, a contrast of 4 points.", "Between 0.5 and 5 eV, a small sphere of it in water absorbs with its most prominent peak at 1.03 eV, where its cross-section for each volume is 25 μm² per μm³ and ε is −2.7 + 3.2i for the polarisation that absorbs most. By 5 eV that cross-section has risen further, to 31. The sphere's plasmon needs ε₁ near −3.5 and a small ε₂.", "From 0.83 eV to 1.18 eV, ε₁ is negative for one polarisation and positive for another. But to count as hyperbolic it has to be larger in size than ε₂ in both, and no such range is 0.05 eV wide. Within that stretch it comes nearest at 1.08 eV, where ε is −1.9 + 3.3i along a, −1.5 + 2.5i along b and 2.2 + 4.0i along c."]}, "run_times": {"this_property": ["r²SCAN single point with independent-particle optics (8 atoms, 400 k-points, 200-point k-mesh for the optics, 102 bands, k·p interpolation between the k-points): 85 s on 4 vCPUs (AMD EPYC)."]}}